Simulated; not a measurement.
{"formula": "Ca4Cu3Am2O8Cl4", "space_group": "I4/mmm", "property": "Bader charges", "method": {"name": "r²SCAN+U+rVV10 (U = 3 eV on Cu), with Bader's analysis of the density", "program": "our DFT code", "known_error": "In our tests on over 100 crystals, our DFT code's and VASP's mean charges of an element differed by 0.01 e in the median, and by about 0.3 e at most, in perchlorates, where our DFT code's match a calculation with all the electrons."}, "notes": ["Sites are numbered by element in the order of the structure's list, and are given only where an element's atoms differ by 0.05 e or more.", "A Bader charge is not an oxidation state: in a salt it's usually smaller, and in an alloy it also counts how the atoms share the space.", "Our own script averages the atoms' charges, and gives any maximum of the density on a bond between two like atoms of a non-metal or metalloid to those atoms.", "Electrons between the atoms, as in an electride, count as an atom's unless the density has a maximum there.", "The values leave out spin–orbit coupling.", "The remaining notes are on the crystal's structure and ground state.", "Nearly all the compounds of Am from which the hull is built are copies of like elements' compounds, so a missing competing phase is likelier than usual.", "A partly filled 5f shell has several states in r²SCAN, and a calculation can end in one that is up to 0.1 eV per atom above the lowest, with another gap and another ranking of the magnetic orders. In our tests against measurement, r²SCAN bound trivalent americium too weakly, by about 0.8 eV for each Am atom, and tetravalent by 0.4. So it can make americium divalent where it really isn't.", "The ground state's moments on americium are the spins alone, without the orbital moments that spin–orbit coupling brings. In trivalent americium, the usual kind, the orbital moment cancels the spin, so americium may really have no moment.", "r²SCAN puts the filled 5f levels of americium too high and the empty ones too low, which can close a gap.", "r²SCAN+U+rVV10 can choose the wrong magnetic order, or give one to a crystal that really has none."], "caution": "The crystal's structure or ground state is in some doubt; see the notes after the results.", "values": {"mean_charges_e": {"Ca": 1.59, "Cu": 1.04, "Am": 2.09, "O": -1.3, "Cl": -0.81}, "charges_of_unlike_sites_e": {"Cu1": 1.11, "Cu2": 1.0}, "mean_basin_volumes_Å3": {"Ca": 12.3, "Cu": 9.8, "Am": 16.3, "O": 11.8, "Cl": 26.4}}, "structure": {"cell": {"a": 3.878, "c": 41.416}, "sites": [["Ca", "4e", 0, 0, 0.1408], ["Ca", "4e", 0, 0, 0.4627], ["Cu", "2a", 0, 0, 0], ["Cu", "4e", 0, 0, 0.3216], ["Am", "4e", 0, 0, 0.2197], ["O", "4c", 0, 0.5, 0], ["O", "4d", 0, 0.5, 0.25], ["O", "8g", 0, 0.5, 0.1778], ["Cl", "4e", 0, 0, 0.0654], ["Cl", "4e", 0, 0, 0.3871]], "relaxed_in": "r²SCAN+U+rVV10 (U = 3 eV on Cu)", "starting_structure": "a guess, made by putting other elements into another crystal's structure, with its cell estimated from like compounds, by learned potentials and a fit to DFT's volumes"}, "ground_state": {"method": "r²SCAN+U+rVV10", "program": "our DFT code", "energy_above_hull_meV_per_atom": 36, "magnetic_order": "antiferromagnetic"}, "notes_on_the_results": {"notes": ["The remaining notes are on the crystal's structure and ground state.", "The crystal's strongest bonds, judged by their lengths, formed layers before its relaxation, and now form a three-dimensional network.", "The lowest calculated mixture of competing phases rests on the fitted energy of Cu, with which that metal's compounds are usually off by 0.1 eV for each of its atoms, and seldom by over 0.3. Alloys and other metal-rich compounds of Cu are left out in r²SCAN+U+rVV10, and one of them might lower the mixture.", "The crystal comes out as a metal with its U, which suits insulators: a U favours moments, and an order of charges or orbitals that would open a gap can be missed."]}, "run_times": {"this_property": ["Our DFT code, r²SCAN+U+rVV10 single point with Bader charges (42 atoms, 200 k-points, spin-polarised): 10 min on 16 vCPUs (Intel Xeon)."]}}